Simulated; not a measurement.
{"formula": "MnNi6Zn5", "space_group": "Cmmm", "property": "relaxed structure and formation energy", "method": {"name": "r²SCAN", "program": "dft", "known_error": "On magnetic metals in our tests, it missed measured formation enthalpies by 0.08 eV per atom and volumes by 2% on average. Its competing phases and elements may have used any of our builds. Put on one zero, their energies agreed within 0.13 meV per atom in nine of ten, but about one magnetic run in fifty ended in another state."}, "notes": ["A learned potential took the relaxation's first steps, and DFT finished it. No distortion of lower symmetry was looked for, except any that an order of spins or orbitals brings, so the crystal may be unstable against one.", "The hull is built from a list of measured and predicted phases of these elements, in the same method. Most of those were relaxed by a learned potential and then loosely by DFT, which in a few left the potential's cell as it was.", "In our tests the cohesive energies of 22 transition metals missed by 0.4 eV per atom on average, and a compound carries its elements' errors in proportion.", "The states at the Fermi level are averaged over about 0.1 eV.", "A label such as Ni1 counts that element's sites, in the structure's order.", "The formation energy is relative to antiferromagnetic δ-Mn (lower in r²SCAN than its usual form), ferromagnetic fcc Ni and hcp Zn.", "Our list of phases has no other structure of this formula, so none was compared.", "r²SCAN can give a metal moments that are too large, or that the real one lacks, and can choose the wrong order."], "values": {"formation_energy_eV_per_atom": -0.249, "energy_above_hull_meV_per_atom": 14, "cohesive_energy_eV_per_atom": 3.46, "band_gap_eV": 0.0, "states_at_fermi_level_per_eV_per_atom": 0.28, "unenhanced_sommerfeld_coefficient_mJ_per_K2_per_mol_of_atoms": 0.67, "density_g_per_cm3": 8.71, "volume_Å3_per_atom": 11.66, "magnetic_order": "antiferromagnetic", "kind_of_order_is_decided_in_this_method": true, "net_moment_μB_per_formula_unit": 0.0, "dimensions_of_bonding": 3, "is_polar": false, "nearest_neighbours_Å": {"Ni–Zn": 2.48, "Mn–Ni": 2.5}, "neighbours": {"Mn": "8 Ni at 2.50 Å and 4 Zn at 2.70 Å [cuboctahedron]", "Ni1": "6 Zn (4 at 2.48 and 2 at 2.49 Å), 2 Mn at 2.50 Å and 4 Ni at 2.71 Å [cuboctahedron]", "Ni2": "7 Zn (3 at 2.48, 2 at 2.49 and 2 at 2.50 Å), 1 Mn at 2.50 Å and 4 Ni (2 at 2.69 and 2 at 2.71 Å) [cuboctahedron]", "Zn1": "8 Ni (4 at 2.48 and 4 at 2.49 Å) and 4 Zn at 2.70 Å [cuboctahedron]", "Zn2": "8 Ni (4 at 2.49 and 4 at 2.50 Å), 2 Mn at 2.70 Å and 2 Zn at 2.71 Å [cuboctahedron]", "Zn3": "8 Ni at 2.48 Å and 4 Zn (2 at 2.70 and 2 at 2.71 Å) [cuboctahedron]"}, "shortest_distances_of_other_pairs_Å": {"Mn–Mn": 3.82}, "lowest_mixture_of_other_formulas": [{"formula": "NiZn", "space_group": "P4/mmm", "share_of_atoms": 0.667, "formation_energy_eV_per_atom": -0.254, "structure_is_from": "the Materials Project"}, {"formula": "MnNi2Zn", "space_group": "Fm-3m", "share_of_atoms": 0.333, "formation_energy_eV_per_atom": -0.28, "structure_is_from": "the Materials Project"}], "energy_above_that_mixture_meV_per_atom": 14}, "structure": {"cell": {"a": 3.82, "b": 11.463, "c": 6.391}, "sites": [["Mn", "2a", 0, 0, 0], ["Ni", "4l", 0, 0.5, 0.2515], ["Ni", "8n", 0, 0.1674, 0.2515], ["Zn", "2d", 0, 0, 0.5], ["Zn", "4i", 0, 0.3338, 0], ["Zn", "4j", 0, 0.3341, 0.5]], "relaxed_in": "r²SCAN", "before_relaxation": {"source": "a calculated one from the Alexandria database", "space_group": "Cmmm", "cell": {"a": 3.826, "b": 11.498, "c": 6.608}, "sites": [["Mn", "2a", 0, 0, 0], ["Ni", "4l", 0, 0.5, 0.249], ["Ni", "8n", 0, 0.1664, 0.2496], ["Zn", "2d", 0, 0, 0.5], ["Zn", "4i", 0, 0.3342, 0], ["Zn", "4j", 0, 0.3337, 0.5]]}}, "notes_on_the_results": {"notes": ["The relaxed crystal is itself among the listed phases, one from Alexandria."]}, "run_times": {"relaxation_and_ground_state": ["The learned potential PET-OMat, first guess at the structure, which DFT may not use (12 atoms): 8 s on 4 vCPUs (AMD EPYC).", "r²SCAN single point (12 atoms, 72 k-points, spin-polarised): 13 s on 4 vCPUs (AMD EPYC).", "r²SCAN single point, 10 runs (spin-polarised): from 8 s (12 atoms, 324 k-points, light settings) to 36 s (24 atoms, 324 k-points) on 16 vCPUs (AMD EPYC), summing to 3.1 min.", "r²SCAN relaxation, 2 runs (spin-polarised): 18 s (12 atoms, 300 k-points, 6 steps) and 45 s (24 atoms, 324 k-points, 4 steps) on 16 vCPUs (AMD EPYC).", "r²SCAN single point with band energies (24 atoms, 324 k-points, bands at 147 k-points, spin-polarised): 67 s on 16 vCPUs (AMD EPYC).", "Together these used 86 vCPU-minutes."]}}